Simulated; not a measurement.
{"formula": "Sr3MgPtO6", "space_group": "R-3c", "property": "point defect", "of": {"defect": "Li on Mg's site"}, "method": {"name": "HSE06 supercell at one k-point, with the atoms held where r²SCAN left them after a search in PBEsol, and corrected for its size", "program": "VASP 6.6.1, with our DFT code for the band gap and the permittivities, and pydefect 0.10.1 for the correction", "known_error": "Only two deep acceptors' levels were checked, which were 0.06 and 0.13 eV deeper than measured; it binds localised holes less deeply than our study in r²SCAN, by up to 2 eV in the widest gaps."}, "notes": ["Charges from +1 to −1 were calculated, in a supercell of 66 atoms whose images lie 9.6 Å apart. There, at one mean-value k-point, away from Γ, VASP relaxed eight defect structures with PBEsol, and then, with r²SCAN, the best at each charge that the defect held. A relaxation stops, often at its first step in the second functional, once it is predicted to gain under 4 meV more in the first or 8 meV in the second, and that gain is counted. One that runs out of steps may have up to 50 meV left. The size correction (after Kumagai and Oba) uses a static permittivity of 11.6 to 11.9 by axis.", "Only the nearest neighbours are listed, so longer bonds may be left out.", "In such a compound of Pt, HSE06's gap may be too wide as well as too narrow, and the levels' depths err with it.", "The remaining notes are on the crystal's structure and ground state.", "In our tests on compounds of Rh, Ir, Pd, Pt or Au with oxygen or a halogen, the gap in r²SCAN was typically 30 to 50% narrower than HSE06's, which may itself be too wide."], "structure": {"cell": {"a": 9.637, "c": 11.114}, "sites": [["Sr", "18e", 0.3655, 0, 0.25], ["Mg", "6a", 0, 0, 0.25], ["Pt", "6b", 0, 0, 0], ["O", "36f", 0.0211, 0.1724, 0.3841]], "relaxed_in": "r²SCAN", "starting_structure": "a measured one from the Crystallography Open Database"}, "values": {"host_band_gap_eV": 4.49, "stable_charges": [0, -1], "further_charges_may_be_stable": true, "transition_levels": [{"charges": "0/-1", "above_valence_band_eV": 0.64, "below_conduction_band_eV": 3.85}]}, "ground_state": {"method": "r²SCAN", "program": "our DFT code", "energy_above_hull_meV_per_atom": 0, "magnetic_order": "none"}, "notes_on_the_results": {"notes": ["VASP then ran HSE06 on three of the defect's structures and on the perfect cell, with the atoms held. Those are the states that were stable in r²SCAN or might become so, and the hybrid hasn't tested any other charge. The valence-band top is the perfect cell's highest level, moved by r²SCAN's step from its k-point to the true top, and the gap of 4.5 eV is HSE06's by our DFT code. These values leave out spin–orbit coupling, which narrows the ground state's gap by 0.07 eV.", "As the Fermi level rises through the gap, the defect's charge goes from 0 to −1. (0/−1) lies 0.64 eV above the valence-band top and 3.85 eV below the conduction-band bottom. No positive state was found to be stable in the gap (but no starting structure put a second hole into the first one's distortion).", "Counting from the valence-band top, the study from r²SCAN's energies, in the same gap, has (0/−1) at 0.98 eV. That study's energy at a charge of 0 isn't plain r²SCAN's, whose self-interaction tends to spread a carrier. The trapped hole's energy is taken from its orbital, as calculated in the same structure without that carrier.", "At a charge of −1, it has 6 O at 2.20 to 2.32 Å, where Mg had 6 O at 2.16 Å. At a charge of 0, with one unpaired electron and 46% of the atoms' spin on one Pt, it has 6 O at 2.15 to 2.39 Å, where Mg had 6 O at 2.16 Å.", "With self-interaction taken out, the study in r²SCAN traps a hole 0.98 eV from the valence-band top, at a charge of 0. Methods can differ by half an eV or more on such a carrier, even on one structure."]}, "run_times": {"this_property": ["Our DFT code, r²SCAN single point (22 atoms, 32 k-points): 12 s on 4 vCPUs (AMD EPYC).", "Our DFT code, HSE06 single point with band energies (22 atoms, 3×3×3 k-mesh, bands at 3 k-points): 65 s on 16 vCPUs (AMD EPYC).", "Our DFT code, r²SCAN single point with band energies (22 atoms, 80 k-points, bands at 4 k-points): 21 s on 4 vCPUs (AMD EPYC).", "Our DFT code, r²SCAN DFPT Γ-point phonons, permittivity and Born charges with their ground state (22 atoms, 32 k-points, further k-points of its own for the field's response): 38 s on 16 vCPUs (AMD EPYC).", "pydefect, finite-size charge corrections, 14 runs: 2 to 3 s each on 4 vCPUs (AMD EPYC), summing to 29 s.", "Its runs, timed or not, include those on the perfect crystal, and the semilocal search for the defect's structures."]}}